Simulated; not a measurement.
{"formula": "Zn5Te4S", "space_group": "Imm2", "property": "point defect", "of": {"defect": "Te vacancy", "site": ["Te", "4d", 0, 0.3048, 0.2916]}, "method": {"name": "HSE06 supercell at one k-point, with the atoms held where r²SCAN+rVV10 left them after a search in PBEsol, and corrected for its size", "program": "VASP 6.6.1, with our DFT code for the band gap and the permittivities, and pydefect 0.10.1 for the correction", "known_error": "Seven anion vacancies' levels were 0.5 eV from measured ones on average."}, "notes": ["Charges from +2 to −4 were calculated, in a supercell of 50 atoms whose images lie 10.3 Å apart. There, at one mean-value k-point, away from Γ, VASP relaxed 21 defect structures with PBEsol, and then, with r²SCAN+rVV10, the best at each charge that the defect held. A relaxation stops, often at its first step in the second functional, once it is predicted to gain under 4 meV more in the first or 8 meV in the second, and that gain is counted. One that runs out of steps may have up to 50 meV left. The size correction (after Kumagai and Oba) uses a static permittivity of 10.1 to 10.5 by axis. Of two sites it is on the one that is lowest at a charge of +2, by 0.01 eV in PBEsol. Its other charges were started only there, and on another site its levels may differ.", "Only the nearest neighbours are listed, so longer bonds may be left out.", "The remaining notes are on the crystal's structure and ground state.", "The gap in r²SCAN+rVV10 is typically 20 to 30% too narrow, by our tests.", "With spin–orbit coupling a gap in r²SCAN+rVV10 is usually too narrow, so it needn't be nearer the real one than the gap without."], "structure": {"cell": {"a": 4.204, "b": 21.059, "c": 5.909}, "sites": [["Zn", "2a", 0, 0, 0], ["Zn", "4d", 0, 0.2007, 0.0522], ["Zn", "4d", 0, 0.4113, 0.0535], ["Te", "4d", 0, 0.0953, 0.2894], ["Te", "4d", 0, 0.3048, 0.2916], ["S", "2b", 0, 0.5, 0.2928]], "relaxed_in": "r²SCAN+rVV10", "starting_structure": "a calculated one, made by putting other elements into a structure from the Materials Project or the Crystallography Open Database and relaxing it with the learned potential PET-OMat"}, "values": {"host_band_gap_eV": 1.97, "stable_charges": [2, 0, -2], "transition_levels": [{"charges": "+2/0", "above_valence_band_eV": 0.64, "below_conduction_band_eV": 1.33}, {"charges": "0/-2", "above_valence_band_eV": 1.63, "below_conduction_band_eV": 0.34}]}, "ground_state": {"method": "r²SCAN+rVV10", "program": "our DFT code", "energy_above_hull_meV_per_atom": 30, "magnetic_order": "none"}, "notes_on_the_results": {"notes": ["VASP then ran HSE06 on six of the defect's structures and on the perfect cell, with the atoms held. Those are the states that were stable in r²SCAN or might become so, and the hybrid hasn't tested any other charge. The valence-band top is the perfect cell's highest level, moved by r²SCAN's step from its k-point to the true top, and the gap of 2.0 eV is HSE06's by our DFT code. These values leave out spin–orbit coupling, which narrows the ground state's gap by 0.16 eV.", "As the Fermi level rises through the gap, the defect's charge goes from +2 to 0, then −2. (+2/0) lies 0.64 eV above the valence-band top and 1.33 eV below the conduction-band bottom. It takes more than one electron at once (negative U), and there the charge +1 lies 0.56 eV higher. (0/−2) lies 1.63 eV above the valence-band top and 0.34 eV below the conduction-band bottom. It takes more than one electron at once (negative U), and there the charge −1 lies 0.22 eV higher.", "Counting from the valence-band top, the study from r²SCAN+rVV10's energies, in the same gap, has (+2/0) at 0.52 eV; (0/−2) at 1.45 eV.", "At a charge of +2, its 4 nearest Zn (at first 2.61 to 2.65 Å away) move about 0.55 Å outwards. At a charge of 0, its 4 nearest Zn (at first 2.61 to 2.65 Å away) move by up to 0.6 Å outwards and 0.7 Å inwards. At a charge of −2, one Zn atom nearby moves 1.8 Å towards the site, and then has 3 Zn at 2.40 to 2.79 Å, while one other Zn atom moves 0.9 Å towards the site."]}, "run_times": {"this_property": ["Our DFT code, r²SCAN single point, 2 runs (10 atoms): 11 s (40 k-points) and 23 s (200 k-points) on 4 vCPUs (AMD EPYC).", "Our DFT code, r²SCAN single point with band energies, 3 runs (10 atoms): from 10 s (40 k-points, bands at 8 k-points) to 23 s (40 k-points, bands at 60 k-points) on 4 vCPUs, summing to 46 s.", "Our DFT code, HSE06 single point with band energies (10 atoms, 48 k-points, bands at 1 k-point): 91 s on 16 vCPUs (AMD EPYC).", "Our DFT code, r²SCAN DFPT Γ-point phonons, permittivity and Born charges with their ground state (10 atoms, 64 k-points, 432-point k-mesh for the density and further k-points of its own for the field's response): 7.2 min on 4 vCPUs (Intel Xeon Platinum 8488C).", "pydefect, finite-size charge corrections, 28 runs: 2 to 3 s each on 4 vCPUs, summing to 64 s.", "Its runs, timed or not, include those on the perfect crystal, and the semilocal search for the defect's structures."]}}